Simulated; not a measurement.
{"formula": "Y3Ge6N11", "space_group": "P4bm", "property": "electric field gradients and quadrupole couplings", "method": {"name": "r²SCAN", "program": "dft", "known_error": "In our tests on 74 crystals, 83 quadrupole couplings of various elements lay typically 10% from the measured ones, and within 25% four times in five, though small ones can be far off."}, "notes": ["The gradients are for atoms at rest. Vzz is the tensor's principal value of largest size. A coupling is the size of eQVzz/h, for the isotope's tabulated quadrupole moment Q (Stone, IAEA, INDC(NDS)-0833, 2021). A site's number counts its element's sites in the structure's order.", "The remaining notes are on the crystal's structure and ground state.", "The gap in r²SCAN is typically 20 to 30% too narrow, by our tests."], "caution": "Some of these results are doubtful; see the notes after them.", "values": {"sites": {"Y1": {"Vzz_1e21_V_per_m2": 9.47, "asymmetry": 0.0}, "Y2": {"Vzz_1e21_V_per_m2": -7.24, "asymmetry": 0.55}, "Ge1": {"Vzz_1e21_V_per_m2": -4.98, "asymmetry": 0.65, "isotope": "73Ge", "quadrupole_coupling_size_MHz": 23.6, "highest_NQR_line_MHz": 3.8}, "Ge2": {"Vzz_1e21_V_per_m2": 4.02, "asymmetry": 0.67, "isotope": "73Ge", "quadrupole_coupling_size_MHz": 19.0, "highest_NQR_line_MHz": 3.05}, "N1": {"Vzz_1e21_V_per_m2": 5.76, "asymmetry": 0.7, "Vzz_axis": "at right angles to c (towards a neighbouring Ge)", "isotope": "14N", "quadrupole_coupling_size_MHz": 2.85, "highest_NQR_line_MHz": 2.64}, "N2": {"Vzz_1e21_V_per_m2": -5.8, "asymmetry": 0.36, "Vzz_axis": "at 81° to its shortest bond (to Ge)", "isotope": "14N", "quadrupole_coupling_size_MHz": 2.87, "highest_NQR_line_MHz": 2.41}, "N3": {"Vzz_1e21_V_per_m2": 3.29, "asymmetry": 0.93, "Vzz_axis": "at right angles to c", "isotope": "14N", "quadrupole_coupling_size_MHz": 1.63, "highest_NQR_line_MHz": 1.6}, "N4": {"Vzz_1e21_V_per_m2": 4.09, "asymmetry": 0.83, "Vzz_axis": "at 36° to its shortest bond (to Ge)", "isotope": "14N", "quadrupole_coupling_size_MHz": 2.02, "highest_NQR_line_MHz": 1.93}}}, "structure": {"cell": {"a": 10.261, "c": 5.107}, "sites": [["Y", "2a", 0, 0, 0], ["Y", "4c", 0.1824, 0.6824, 0.0075], ["Ge", "4c", 0.379, 0.879, 0.0792], ["Ge", "8d", 0.0799, 0.2071, 0.5624], ["N", "2b", 0.5, 0, 0.1345], ["N", "4c", 0.3506, 0.8506, 0.726], ["N", "8d", 0.0795, 0.8165, 0.7082], ["N", "8d", 0.0857, 0.2123, 0.2026]], "relaxed_in": "r²SCAN", "starting_structure": "a calculated one from the Materials Project"}, "ground_state": {"method": "r²SCAN", "program": "dft", "energy_above_hull_meV_per_atom": 34, "magnetic_order": "none"}, "notes_on_the_results": {"notes": ["By Löwdin's projections, N1's p orbital along the axis of Vzz holds 1.30 electrons, and the two across it 1.59 each on average; N2's p orbital along the axis of Vzz holds 1.68 electrons, and the two across it 1.39 each on average; N4's p orbital along the axis of Vzz holds 1.32 electrons, and the two across it 1.53 each on average. These counts move charge from anions to cations, so they compare only between sites with like neighbours, and to about 0.03 electron. In our tests such counts followed large changes of a gradient, but not always those of about 10%.", "Where the asymmetry is near 1, Vzz's sign and axis say little."]}, "run_times": {"this_property": ["r²SCAN single point with electric field gradients (40 atoms, 72 k-points): 17 s on 16 vCPUs (AMD EPYC).", "r²SCAN single point (40 atoms, 72 k-points): 24 s on 16 vCPUs (AMD EPYC).", "Together these used 11 vCPU-minutes."]}}